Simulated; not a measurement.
{"formula": "TaIr", "space_group": "Pmma", "property": "surface energy and work function", "of": {"face": "(1 0 1)", "termination": "Ir, with Ta at 0.45 Å beneath it as cut"}, "method": {"name": "r²SCAN on a slab", "program": "dft", "known_error": "In our r²SCAN tests, work functions were 0.2 eV too low on average and up to 0.7 (37 faces of 16 crystals), and five elements' mean surface energies within 21% of measurement; compounds' are untested."}, "notes": ["The surface stress is rough: in our test on one face of a metal, it went from 0.8 to 1.9 N/m with the mesh and the thickness.", "The cut breaks 38.3 Ta–Ir (2.76 to 2.81 Å), 7.2 Ir–Ir (2.83 to 2.91 Å) and 2.4 Ta–Ta (2.91 Å) bonds per nm², for the two new faces together.", "The slab is bare and stoichiometric. A learned potential (PET-OMat) chose its cut and starting positions, from which r²SCAN relaxed it. A reconstruction may have been missed, and no other thickness was tried.", "The values leave out spin–orbit coupling.", "The remaining notes are on the crystal's structure and ground state.", "A real form can lie above another if it is made at high pressure or temperature. DFT can also misrank two forms, as r²SCAN puts rutile above anatase, and hcp Co above bcc."], "structure": {"cell": {"a": 13.768, "b": 2.863, "c": 4.826}, "sites": [["Ta", "2e", 0.25, 0, 0.055], ["Ta", "4i", 0.0858, 0, 0.6756], ["Ir", "2f", 0.25, 0.5, 0.5439], ["Ir", "4j", 0.0819, 0.5, 0.1776]], "relaxed_in": "r²SCAN", "starting_structure": "a measured one from the Crystallography Open Database", "slab": {"atoms": 36, "thickness_A": 13.7, "surface_cell": {"a": 2.86, "b": 14.59, "gamma": 90.0}}}, "values": {"surface_energy_J_per_m2": 2.9, "work_function_eV": 4.69, "tensile_surface_stress_averaged_over_directions_N_per_m": 1.7, "outer_atoms_move_out_from_slab_middle_A": {"Ir": -0.18}}, "ground_state": {"method": "r²SCAN", "program": "dft", "energy_above_hull_meV_per_atom": 10, "magnetic_order": "none"}, "notes_on_the_results": {"notes": ["The remaining notes are on the crystal's structure and ground state.", "The crystal lies 10 meV per atom above another structure of this formula, one built by analogy in space group Cmcm."]}, "run_times": {"this_property": ["The learned potential PET-OMat, first guess at the structure, which DFT may not use (12 atoms): 13 s on 4 vCPUs (AMD EPYC).", "The learned potential PET-OMat, screening and relaxations of candidate slabs, 3 runs (at most 112 atoms): from 42 s (1 face) to 2.8 min (14 faces) on 16 vCPUs (AMD EPYC), summing to 4.3 min.", "r²SCAN relaxation in a fixed cell, 4 runs (cell with vacuum): from 45 s (12 atoms, 104 k-points, 8 steps) to 9.2 min (36 atoms, 39 k-points, 7 steps) on 16 vCPUs, summing to 26 min.", "r²SCAN single point, 7 runs: from 15 s (12 atoms, 1,140 k-points) to 1.8 min (36 atoms, 76 k-points, cell with vacuum) on 16 vCPUs, summing to 6.5 min.", "Together these used 9.9 vCPU-hours.", "These runs were for 4 cuts of its faces together."]}}